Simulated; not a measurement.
{"material": "amorphous Sn₀.₆La₀.₄O₁.₈ on 4H-SiC", "family": "amorphous insulators on GaN and silicon carbide", "design": {"channel": "4H-SiC", "host": "Sn", "guest": "La", "share": 0.4, "nitrogen": 0}, "what": "one periodic stack of amorphous Sn₀.₆La₀.₄O₁.₈ and 4H-SiC(0001), with two interfaces", "formula": "La14Sn21C120H24O75Si120", "method": "Quenched from the melt with the learned potential PET-MAD, and partly relaxed in r²SCAN with the channel's inner planes held. The barriers use this stack's line-up, HSE06 edges for the channel, and dielectric-dependent PBE0 edges for the vibrating glass. The channel is two mirrored halves, whose backs are capped with hydrogen and face each other across a gap.", "check_against_measurements": {"summary": "Barriers for holes were compared with 18 photoemission values from three groups, mostly of simple oxides on GaN. A change of insulator within one group's values was 0.63 eV off, against 1.03 eV for predicting no change, but among the metal oxides alone it was hardly better than predicting no change. Barriers for electrons failed the same check (1.6 eV off, no better than no change), and oxynitrides, the interface's own dipole and the other properties are unchecked.", "properties": {"barrier for holes": {"bar": "missed, with an error in a change of 0.63 eV, where 0.5 was allowed and predicting no change gives 1.03", "least_change_taken_as_resolved": "0.65 eV"}}, "failed": {"barrier for electrons": "an error in a change of 1.63 eV, against a bar of 0.50 and 1.60 for predicting no change"}}, "known_limit": "Against 12 measured cases on GaN and SiC, ten of this method's conduction edges were within about 0.8 eV, as often high as low. MgO's was about 3 eV too low, and that of an oxide of Al and Ti 1.5 eV too high. So a change in the barrier for electrons between insulators was no better than predicting none.", "caveats": ["By our own rule, a cell is partly crystallised if its cations' strongest Bragg peak is over half a perfect crystal's. Glassy ones have 0.15 to 0.4 of it, and some lie between.", "The hybrid's gaps of these glasses can miss those of real films by about 2 eV either way. Silica's is 9.9 eV against a measured 8.9 (Afanas'ev and Stesmans, 2000), and MgO's barriers on GaN are 2.3 eV for holes and 0.1 for electrons, against a measured 1.2 and 2.8 (Supardan and colleagues, 2019)."], "quench_ps": 13.8, "partly_crystallised": false, "strongest_bragg_peak_of_the_cations": 0.328, "barriers_ev": {"electrons": -1.428, "holes": 2.319}, "r2scan_gap_at_one_k_point_ev": 1.377, "largest_force_left_ev_angstrom": 0.094, "structure_from_learned_potential": {"lattice_angstrom": [[9.228, 5.328, 0.0], [-9.228, 5.328, 0.0], [0.0, 0.0, 45.658]], "sites_fractional": [["Si", 0.9999, 0.5009, 0.6015], ["Si", 0.1656, 0.8357, 0.6012], ["Si", 0.9963, 0.0003, 0.6003], ["Si", 0.1657, 0.3341, 0.5994], ["Si", 0.329, 0.6658, 0.6], ["Si", 0.3299, 0.1657, 0.6002], ["Si", 0.501, 0.5035, 0.5988], ["Si", 0.665, 0.8343, 0.6007], ["Si", 0.5023, 0.0045, 0.6022], ["Si", 0.6677, 0.3356, 0.601], ["Si", 0.831, 0.6678, 0.5999], ["Si", 0.8324, 0.1686, 0.6013], ["C", 0.1639, 0.6683, 0.5868], ["C", 0.3339, 0.0016, 0.5873], ["C", 0.1653, 0.1671, 0.5862], ["C", 0.3329, 0.5007, 0.5859], ["C", 0.4969, 0.8351, 0.5872], ["C", 0.499, 0.3333, 0.5871], ["C", 0.6655, 0.668, 0.5855], ["C", 0.832, 0.0022, 0.5867], ["C", 0.6666, 0.1694, 0.587], ["C", 0.8332, 0.5004, 0.5869], ["C", 0.9992, 0.8347, 0.5866], ["C", 0.9997, 0.3345, 0.5867], ["Si", 0.1659, 0.6671, 0.5455], ["Si", 0.3336, 0.0001, 0.5457], ["Si", 0.1662, 0.1666, 0.5451], ["Si", 0.3334, 0.5003, 0.5449], ["Si", 0.4993, 0.834, 0.5457], ["Si", 0.4999, 0.333, 0.5453], ["Si", 0.6664, 0.667, 0.5449], ["Si", 0.8331, 0.0005, 0.5455], ["Si", 0.6666, 0.167, 0.5456], ["Si", 0.8335, 0.4997, 0.5455], ["Si", 0.9998, 0.8335, 0.5454], ["Si", 0.9996, 0.3334, 0.5454], ["C", 0.1667, 0.5, 0.5314], ["C", 0.3333, 0.8333, 0.5314], ["C", 0.1667, 1.0, 0.5314], ["C", 0.3333, 0.3333, 0.5314], ["C", 0.5, 0.6667, 0.5314], ["C", 0.5, 0.1667, 0.5314], ["C", 0.6667, 0.5, 0.5314], ["C", 0.8333, 0.8333, 0.5314], ["C", 0.6667, 1.0, 0.5314], ["C", 0.8333, 0.3333, 0.5314], ["C", 0.0, 0.6667, 0.5314], ["C", 0.0, 0.1667, 0.5314], ["Si", 0.1667, 0.5, 0.4899], ["Si", 0.3333, 0.8333, 0.4899], ["Si", 0.1667, 1.0, 0.4899], ["Si", 0.3333, 0.3333, 0.4899], ["Si", 0.5, 0.6667, 0.4899], ["Si", 0.5, 0.1667, 0.4899], ["Si", 0.6667, 0.5, 0.4899], ["Si", 0.8333, 0.8333, 0.4899], ["Si", 0.6667, 1.0, 0.4899], ["Si", 0.8333, 0.3333, 0.4899], ["Si", 0.0, 0.6667, 0.4899], ["Si", 0.0, 0.1667, 0.4899], ["C", 0.1667, 0.6667, 0.4761], ["C", 0.3333, 0.0, 0.4761], ["C", 0.1667, 0.1667, 0.4761], ["C", 0.3333, 0.5, 0.4761], ["C", 0.5, 0.8333, 0.4761], ["C", 0.5, 0.3333, 0.4761], ["C", 0.6667, 0.6667, 0.4761], ["C", 0.8333, 0.0, 0.4761], ["C", 0.6667, 0.1667, 0.4761], ["C", 0.8333, 0.5, 0.4761], ["C", 0.0, 0.8333, 0.4761], ["C", 0.0, 0.3333, 0.4761], ["Si", 0.1667, 0.6667, 0.4348], ["Si", 0.3333, 0.0, 0.4348], ["Si", 0.1667, 0.1667, 0.4348], ["Si", 0.3333, 0.5, 0.4348], ["Si", 0.5, 0.8333, 0.4348], ["Si", 0.5, 0.3333, 0.4348], ["Si", 0.6667, 0.6667, 0.4348], ["Si", 0.8333, 0.0, 0.4348], ["Si", 0.6667, 0.1667, 0.4348], ["Si", 0.8333, 0.5, 0.4348], ["Si", 0.0, 0.8333, 0.4348], ["Si", 0.0, 0.3333, 0.4348], ["C", 1.0, 0.5, 0.4211], ["C", 0.1667, 0.8333, 0.4211], ["C", 0.0, 0.0, 0.4211], ["C", 0.1667, 0.3333, 0.4211], ["C", 0.3333, 0.6667, 0.4211], ["C", 0.3333, 0.1667, 0.4211], ["C", 0.5, 0.5, 0.4211], ["C", 0.6667, 0.8333, 0.4211], ["C", 0.5, 1.0, 0.4211], ["C", 0.6667, 0.3333, 0.4211], ["C", 0.8333, 0.6667, 0.4211], ["C", 0.8333, 0.1667, 0.4211], ["Si", 1.0, 0.5, 0.3796], ["Si", 0.1667, 0.8333, 0.3796], ["Si", 0.0, 0.0, 0.3796], ["Si", 0.1667, 0.3333, 0.3796], ["Si", 0.3333, 0.6667, 0.3796], ["Si", 0.3333, 0.1667, 0.3796], ["Si", 0.5, 0.5, 0.3796], ["Si", 0.6667, 0.8333, 0.3796], ["Si", 0.5, 1.0, 0.3796], ["Si", 0.6667, 0.3333, 0.3796], ["Si", 0.8333, 0.6667, 0.3796], ["Si", 0.8333, 0.1667, 0.3796], ["C", 0.1667, 0.6667, 0.3658], ["C", 0.3333, 0.0, 0.3658], ["C", 0.1667, 0.1667, 0.3658], ["C", 0.3333, 0.5, 0.3658], ["C", 0.5, 0.8333, 0.3658], ["C", 0.5, 0.3333, 0.3658], ["C", 0.6667, 0.6667, 0.3658], ["C", 0.8333, 0.0, 0.3658], ["C", 0.6667, 0.1667, 0.3658], ["C", 0.8333, 0.5, 0.3658], ["C", 0.0, 0.8333, 0.3658], ["C", 0.0, 0.3333, 0.3658], ["H", 0.1667, 0.6667, 0.3424], ["H", 0.3333, 0.0, 0.3424], ["H", 0.1667, 0.1667, 0.3424], ["H", 0.3333, 0.5, 0.3424], ["H", 0.5, 0.8333, 0.3424], ["H", 0.5, 0.3333, 0.3424], ["H", 0.6667, 0.6667, 0.3424], ["H", 0.8333, 0.0, 0.3424], ["H", 0.6667, 0.1667, 0.3424], ["H", 0.8333, 0.5, 0.3424], ["H", 0.0, 0.8333, 0.3424], ["H", 0.0, 0.3333, 0.3424], ["Si", 0.0001, 0.4997, 0.9988], ["Si", 0.1684, 0.8452, 0.0004], ["Si", 0.9987, 0.9995, 0.0053], ["Si", 0.1641, 0.3309, 0.9982], ["Si", 0.3322, 0.6688, 0.997], ["Si", 0.338, 0.1704, 0.0], ["Si", 0.5037, 0.5032, 0.9995], ["Si", 0.6692, 0.8302, 0.9984], ["Si", 0.5009, 0.0025, 0.9985], ["Si", 0.6685, 0.3353, 0.9987], ["Si", 0.8377, 0.6674, 0.0003], ["Si", 0.8316, 0.1665, 0.9981], ["C", 0.1668, 0.6716, 0.0122], ["C", 0.3374, 0.0048, 0.0142], ["C", 0.1688, 0.1676, 0.0136], ["C", 0.3321, 0.5005, 0.0122], ["C", 0.5014, 0.834, 0.0119], ["C", 0.5024, 0.336, 0.0136], ["C", 0.6698, 0.6673, 0.014], ["C", 0.8318, 0.0006, 0.0137], ["C", 0.6669, 0.168, 0.0132], ["C", 0.8343, 0.4992, 0.0137], ["C", 0.9997, 0.8344, 0.0156], ["C", 0.9998, 0.3325, 0.0129], ["Si", 0.167, 0.6675, 0.0542], ["Si", 0.3347, 0.0009, 0.0551], ["Si", 0.1673, 0.1672, 0.0554], ["Si", 0.3328, 0.5004, 0.0541], ["Si", 0.4999, 0.8331, 0.054], ["Si", 0.5008, 0.3338, 0.0548], ["Si", 0.6669, 0.6666, 0.0549], ["Si", 0.8325, 1.0, 0.0553], ["Si", 0.6667, 0.1671, 0.0545], ["Si", 0.8331, 0.4992, 0.0548], ["Si", 0.9997, 0.8331, 0.0562], ["Si", 0.9999, 0.3334, 0.0544], ["C", 0.1667, 0.5, 0.0688], ["C", 0.3333, 0.8333, 0.0688], ["C", 0.1667, 1.0, 0.0688], ["C", 0.3333, 0.3333, 0.0688], ["C", 0.5, 0.6667, 0.0688], ["C", 0.5, 0.1667, 0.0688], ["C", 0.6667, 0.5, 0.0688], ["C", 0.8333, 0.8333, 0.0688], ["C", 0.6667, 1.0, 0.0688], ["C", 0.8333, 0.3333, 0.0688], ["C", 0.0, 0.6667, 0.0688], ["C", 0.0, 0.1667, 0.0688], ["Si", 0.1667, 0.5, 0.1103], ["Si", 0.3333, 0.8333, 0.1103], ["Si", 0.1667, 1.0, 0.1103], ["Si", 0.3333, 0.3333, 0.1103], ["Si", 0.5, 0.6667, 0.1103], ["Si", 0.5, 0.1667, 0.1103], ["Si", 0.6667, 0.5, 0.1103], ["Si", 0.8333, 0.8333, 0.1103], ["Si", 0.6667, 1.0, 0.1103], ["Si", 0.8333, 0.3333, 0.1103], ["Si", 0.0, 0.6667, 0.1103], ["Si", 0.0, 0.1667, 0.1103], ["C", 0.1667, 0.6667, 0.1241], ["C", 0.3333, 0.0, 0.1241], ["C", 0.1667, 0.1667, 0.1241], ["C", 0.3333, 0.5, 0.1241], ["C", 0.5, 0.8333, 0.1241], ["C", 0.5, 0.3333, 0.1241], ["C", 0.6667, 0.6667, 0.1241], ["C", 0.8333, 0.0, 0.1241], ["C", 0.6667, 0.1667, 0.1241], ["C", 0.8333, 0.5, 0.1241], ["C", 0.0, 0.8333, 0.1241], ["C", 0.0, 0.3333, 0.1241], ["Si", 0.1667, 0.6667, 0.1654], ["Si", 0.3333, 0.0, 0.1654], ["Si", 0.1667, 0.1667, 0.1654], ["Si", 0.3333, 0.5, 0.1654], ["Si", 0.5, 0.8333, 0.1654], ["Si", 0.5, 0.3333, 0.1654], ["Si", 0.6667, 0.6667, 0.1654], ["Si", 0.8333, 0.0, 0.1654], ["Si", 0.6667, 0.1667, 0.1654], ["Si", 0.8333, 0.5, 0.1654], ["Si", 0.0, 0.8333, 0.1654], ["Si", 0.0, 0.3333, 0.1654], ["C", 1.0, 0.5, 0.1791], ["C", 0.1667, 0.8333, 0.1791], ["C", 0.0, 0.0, 0.1791], ["C", 0.1667, 0.3333, 0.1791], ["C", 0.3333, 0.6667, 0.1791], ["C", 0.3333, 0.1667, 0.1791], ["C", 0.5, 0.5, 0.1791], ["C", 0.6667, 0.8333, 0.1791], ["C", 0.5, 1.0, 0.1791], ["C", 0.6667, 0.3333, 0.1791], ["C", 0.8333, 0.6667, 0.1791], ["C", 0.8333, 0.1667, 0.1791], ["Si", 1.0, 0.5, 0.2206], ["Si", 0.1667, 0.8333, 0.2206], ["Si", 0.0, 0.0, 0.2206], ["Si", 0.1667, 0.3333, 0.2206], ["Si", 0.3333, 0.6667, 0.2206], ["Si", 0.3333, 0.1667, 0.2206], ["Si", 0.5, 0.5, 0.2206], ["Si", 0.6667, 0.8333, 0.2206], ["Si", 0.5, 1.0, 0.2206], ["Si", 0.6667, 0.3333, 0.2206], ["Si", 0.8333, 0.6667, 0.2206], ["Si", 0.8333, 0.1667, 0.2206], ["C", 0.1667, 0.6667, 0.2344], ["C", 0.3333, 0.0, 0.2344], ["C", 0.1667, 0.1667, 0.2344], ["C", 0.3333, 0.5, 0.2344], ["C", 0.5, 0.8333, 0.2344], ["C", 0.5, 0.3333, 0.2344], ["C", 0.6667, 0.6667, 0.2344], ["C", 0.8333, 0.0, 0.2344], ["C", 0.6667, 0.1667, 0.2344], ["C", 0.8333, 0.5, 0.2344], ["C", 0.0, 0.8333, 0.2344], ["C", 0.0, 0.3333, 0.2344], ["H", 0.1667, 0.6667, 0.2578], ["H", 0.3333, 0.0, 0.2578], ["H", 0.1667, 0.1667, 0.2578], ["H", 0.3333, 0.5, 0.2578], ["H", 0.5, 0.8333, 0.2578], ["H", 0.5, 0.3333, 0.2578], ["H", 0.6667, 0.6667, 0.2578], ["H", 0.8333, 0.0, 0.2578], ["H", 0.6667, 0.1667, 0.2578], ["H", 0.8333, 0.5, 0.2578], ["H", 0.0, 0.8333, 0.2578], ["H", 0.0, 0.3333, 0.2578], ["O", 0.7148, 0.815, 0.7508], ["O", 0.2303, 0.2673, 0.8943], ["Sn", 0.8473, 0.4747, 0.7217], ["O", 0.4896, 0.1781, 0.8589], ["Sn", 0.9237, 0.4138, 0.8335], ["O", 0.2512, 0.8298, 0.7594], ["O", 0.6661, 0.3362, 0.9626], ["O", 0.2062, 0.7656, 0.8824], ["O", 0.6243, 0.0023, 0.6903], ["O", 0.8945, 0.1025, 0.9069], ["Sn", 0.0362, 0.1867, 0.7121], ["Sn", 0.5097, 0.6786, 0.7699], ["O", 0.0358, 0.5303, 0.7404], ["O", 0.5129, 0.9368, 0.8692], ["Sn", 0.2065, 0.0538, 0.8145], ["O", 0.3315, 0.2771, 0.8299], ["O", 0.9817, 0.8452, 0.91], ["Sn", 0.7553, 0.2298, 0.7728], ["O", 0.5024, 0.4981, 0.6356], ["Sn", 0.4269, 0.972, 0.7836], ["O", 0.8227, 0.1543, 0.963], ["O", 0.8019, 0.0893, 0.8312], ["La", 0.5772, 0.4125, 0.8069], ["O", 0.2252, 0.6789, 0.6899], ["O", 0.1954, 0.1669, 0.6877], ["O", 0.3151, 0.1629, 0.637], ["La", 0.1092, 0.703, 0.9326], ["O", 0.5783, 0.4955, 0.8582], ["O", 0.6169, 0.176, 0.8072], ["La", 0.6506, 0.9467, 0.9252], ["O", 0.8702, 0.6667, 0.7444], ["La", 0.4014, 0.2687, 0.734], ["Sn", 0.6489, 0.1192, 0.8495], ["O", 0.2883, 0.588, 0.7685], ["La", 0.186, 0.3605, 0.7922], ["O", 0.162, 0.0022, 0.8585], ["O", 0.1611, 0.8794, 0.9661], ["O", 0.4735, 0.7687, 0.729], ["Sn", 0.2119, 0.5906, 0.8646], ["O", 0.1704, 0.8473, 0.637], ["Sn", 0.3354, 0.9696, 0.8706], ["O", 0.002, 0.4966, 0.6372], ["Sn", 0.4959, 0.1782, 0.9371], ["O", 0.0612, 0.1236, 0.8088], ["O", 0.5146, 0.5113, 0.9642], ["Sn", 0.1454, 0.4949, 0.6647], ["O", 0.3817, 0.6214, 0.8428], ["O", 0.1744, 0.2487, 0.745], ["O", 0.856, 0.5936, 0.6885], ["La", 0.4978, 0.7586, 0.6714], ["O", 0.3394, 0.1769, 0.9641], ["O", 0.0851, 0.6215, 0.8354], ["O", 0.8177, 0.5175, 0.8207], ["Sn", 0.4122, 0.3067, 0.8737], ["La", 0.7137, 0.598, 0.9271], ["La", 0.008, 0.1401, 0.8639], ["O", 0.3204, 0.0389, 0.9115], ["O", 0.6831, 0.8275, 0.9633], ["La", 0.3324, 0.4819, 0.9313], ["O", 0.3233, 0.6656, 0.9613], ["O", 0.8314, 0.1772, 0.6368], ["O", 0.668, 0.3396, 0.638], ["Sn", 0.3347, 0.3384, 0.6613], ["O", 0.1736, 0.3405, 0.6357], ["O", 0.9977, 0.4938, 0.9634], ["Sn", 0.8513, 0.7805, 0.7117], ["O", 0.5723, 0.0768, 0.7498], ["Sn", 0.6741, 0.9677, 0.7302], ["O", 0.8617, 0.6755, 0.9656], ["Sn", 0.6838, 0.1748, 0.6634], ["O", 0.9981, 0.005, 0.6359], ["O", 0.6661, 0.6808, 0.6892], ["O", 0.3518, 0.1258, 0.779], ["O", 0.8667, 0.9856, 0.7081], ["La", 0.9552, 0.7393, 0.8638], ["O", 0.0177, 0.8584, 0.8062], ["O", 0.7936, 0.8318, 0.8527], ["O", 0.6591, 0.8279, 0.6352], ["La", 0.1051, 0.0524, 0.9339], ["O", 0.3179, 0.9391, 0.8223], ["La", 0.0148, 0.6667, 0.7836], ["O", 0.505, 0.366, 0.6861], ["O", 0.4619, 0.4625, 0.7651], ["O", 0.0024, 0.3273, 0.6911], ["O", 0.5089, 0.3538, 0.9136], ["O", 0.1525, 0.507, 0.9042], ["Sn", 0.6798, 0.5252, 0.6634], ["O", 0.9469, 0.3661, 0.7923], ["O", 0.6406, 0.1561, 0.9135], ["O", 0.7165, 0.2919, 0.6996], ["Sn", 0.2492, 0.678, 0.7325], ["O", 0.891, 0.5574, 0.9042], ["O", 0.5157, 0.0201, 0.6381], ["Sn", 0.129, 0.976, 0.6614], ["O", 0.8494, 0.133, 0.7522], ["O", 0.6117, 0.6638, 0.808], ["La", 0.8811, 0.3269, 0.9232], ["O", 0.8088, 0.3003, 0.867], ["O", 0.0951, 0.3834, 0.8443], ["La", 0.8217, 0.9199, 0.8006], ["O", 0.4961, 0.0098, 0.9627], ["O", 0.5591, 0.691, 0.9001], ["O", 0.8223, 0.6644, 0.635], ["O", 0.7175, 0.3836, 0.758], ["O", 0.1587, 0.3103, 0.9627], ["O", 0.5466, 0.8729, 0.7888], ["Sn", 0.5823, 0.6875, 0.8558], ["O", 0.0594, 0.8815, 0.6991], ["O", 0.3125, 0.6473, 0.6354], ["O", 0.3136, 0.4848, 0.6844]]}, "structure_after_r2scan": {"lattice_angstrom": [[9.228, 5.328, 0.0], [-9.228, 5.328, 0.0], [0.0, 0.0, 45.658]], "sites_fractional": [["Si", 0.9999, 0.4995, 0.6014], ["Si", 0.1657, 0.8337, 0.6007], ["Si", 0.9957, 0.9982, 0.6002], ["Si", 0.1654, 0.3325, 0.5992], ["Si", 0.329, 0.6641, 0.5999], ["Si", 0.3302, 0.1642, 0.5997], ["Si", 0.5008, 0.5016, 0.5988], ["Si", 0.6653, 0.8326, 0.6004], ["Si", 0.5016, 0.002, 0.6019], ["Si", 0.6676, 0.3333, 0.6006], ["Si", 0.8311, 0.666, 0.6], ["Si", 0.8332, 0.1668, 0.6009], ["C", 0.1643, 0.6666, 0.5868], ["C", 0.3341, 0.0003, 0.5872], ["C", 0.165, 0.1655, 0.5864], ["C", 0.333, 0.4992, 0.5861], ["C", 0.497, 0.8332, 0.5873], ["C", 0.4992, 0.332, 0.5872], ["C", 0.6656, 0.6664, 0.5857], ["C", 0.8319, 0.0005, 0.5867], ["C", 0.6666, 0.1673, 0.587], ["C", 0.8331, 0.499, 0.587], ["C", 0.9987, 0.8328, 0.5867], ["C", 0.9997, 0.3332, 0.5867], ["Si", 0.1659, 0.6668, 0.5454], ["Si", 0.3337, 0.9999, 0.5454], ["Si", 0.1661, 0.1663, 0.545], ["Si", 0.3335, 0.5001, 0.5448], ["Si", 0.4992, 0.8335, 0.5456], ["Si", 0.4999, 0.3327, 0.5452], ["Si", 0.6664, 0.6668, 0.5449], ["Si", 0.8331, 0.0001, 0.5454], ["Si", 0.6666, 0.1667, 0.5454], ["Si", 0.8336, 0.4996, 0.5454], ["Si", 0.9995, 0.833, 0.5453], ["Si", 0.9997, 0.3332, 0.5453], ["C", 0.1667, 0.5, 0.5314], ["C", 0.3333, 0.8333, 0.5314], ["C", 0.1667, 1.0, 0.5314], ["C", 0.3333, 0.3333, 0.5314], ["C", 0.5, 0.6667, 0.5314], ["C", 0.5, 0.1667, 0.5314], ["C", 0.6667, 0.5, 0.5314], ["C", 0.8333, 0.8333, 0.5314], ["C", 0.6667, 1.0, 0.5314], ["C", 0.8333, 0.3333, 0.5314], ["C", 0.0, 0.6667, 0.5314], ["C", 0.0, 0.1667, 0.5314], ["Si", 0.1667, 0.5, 0.4899], ["Si", 0.3333, 0.8333, 0.4899], ["Si", 0.1667, 1.0, 0.4899], ["Si", 0.3333, 0.3333, 0.4899], ["Si", 0.5, 0.6667, 0.4899], ["Si", 0.5, 0.1667, 0.4899], ["Si", 0.6667, 0.5, 0.4899], ["Si", 0.8333, 0.8333, 0.4899], ["Si", 0.6667, 1.0, 0.4899], ["Si", 0.8333, 0.3333, 0.4899], ["Si", 0.0, 0.6667, 0.4899], ["Si", 0.0, 0.1667, 0.4899], ["C", 0.1667, 0.6667, 0.4761], ["C", 0.3333, 0.0, 0.4761], ["C", 0.1667, 0.1667, 0.4761], ["C", 0.3333, 0.5, 0.4761], ["C", 0.5, 0.8333, 0.4761], ["C", 0.5, 0.3333, 0.4761], ["C", 0.6667, 0.6667, 0.4761], ["C", 0.8333, 0.0, 0.4761], ["C", 0.6667, 0.1667, 0.4761], ["C", 0.8333, 0.5, 0.4761], ["C", 0.0, 0.8333, 0.4761], ["C", 0.0, 0.3333, 0.4761], ["Si", 0.1667, 0.6667, 0.4348], ["Si", 0.3333, 0.0, 0.4348], ["Si", 0.1667, 0.1667, 0.4348], ["Si", 0.3333, 0.5, 0.4348], ["Si", 0.5, 0.8333, 0.4348], ["Si", 0.5, 0.3333, 0.4348], ["Si", 0.6667, 0.6667, 0.4348], ["Si", 0.8333, 0.0, 0.4348], ["Si", 0.6667, 0.1667, 0.4348], ["Si", 0.8333, 0.5, 0.4348], ["Si", 0.0, 0.8333, 0.4348], ["Si", 0.0, 0.3333, 0.4348], ["C", 1.0, 0.5, 0.4211], ["C", 0.1667, 0.8333, 0.4211], ["C", 0.0, 0.0, 0.4211], ["C", 0.1667, 0.3333, 0.4211], ["C", 0.3333, 0.6667, 0.4211], ["C", 0.3333, 0.1667, 0.4211], ["C", 0.5, 0.5, 0.4211], ["C", 0.6667, 0.8333, 0.4211], ["C", 0.5, 1.0, 0.4211], ["C", 0.6667, 0.3333, 0.4211], ["C", 0.8333, 0.6667, 0.4211], ["C", 0.8333, 0.1667, 0.4211], ["Si", 1.0, 0.5, 0.3796], ["Si", 0.1667, 0.8333, 0.3796], ["Si", 0.0, 0.0, 0.3796], ["Si", 0.1667, 0.3333, 0.3796], ["Si", 0.3333, 0.6667, 0.3796], ["Si", 0.3333, 0.1667, 0.3796], ["Si", 0.5, 0.5, 0.3796], ["Si", 0.6667, 0.8333, 0.3796], ["Si", 0.5, 1.0, 0.3796], ["Si", 0.6667, 0.3333, 0.3796], ["Si", 0.8333, 0.6667, 0.3796], ["Si", 0.8333, 0.1667, 0.3796], ["C", 0.1667, 0.6667, 0.3658], ["C", 0.3333, 0.0, 0.3658], ["C", 0.1667, 0.1667, 0.3658], ["C", 0.3333, 0.5, 0.3658], ["C", 0.5, 0.8333, 0.3658], ["C", 0.5, 0.3333, 0.3658], ["C", 0.6667, 0.6667, 0.3658], ["C", 0.8333, 0.0, 0.3658], ["C", 0.6667, 0.1667, 0.3658], ["C", 0.8333, 0.5, 0.3658], ["C", 0.0, 0.8333, 0.3658], ["C", 0.0, 0.3333, 0.3658], ["H", 0.1667, 0.6667, 0.3424], ["H", 0.3333, 0.0, 0.3424], ["H", 0.1667, 0.1667, 0.3424], ["H", 0.3333, 0.5, 0.3424], ["H", 0.5, 0.8333, 0.3424], ["H", 0.5, 0.3333, 0.3424], ["H", 0.6667, 0.6667, 0.3424], ["H", 0.8333, 0.0, 0.3424], ["H", 0.6667, 0.1667, 0.3424], ["H", 0.8333, 0.5, 0.3424], ["H", 0.0, 0.8333, 0.3424], ["H", 0.0, 0.3333, 0.3424], ["Si", 0.9993, 0.4981, 0.999], ["Si", 0.1687, 0.8438, 0.0006], ["Si", 0.9981, 0.9982, 0.0093], ["Si", 0.1633, 0.3297, 0.9983], ["Si", 0.332, 0.667, 0.997], ["Si", 0.3393, 0.1683, 0.0], ["Si", 0.5036, 0.5016, 0.9997], ["Si", 0.6689, 0.8282, 0.999], ["Si", 0.5012, 0.0001, 0.9989], ["Si", 0.6683, 0.3339, 0.999], ["Si", 0.8364, 0.6655, 0.0007], ["Si", 0.8316, 0.1658, 0.9985], ["C", 0.1666, 0.6703, 0.012], ["C", 0.3375, 0.0028, 0.0142], ["C", 0.1686, 0.1657, 0.0132], ["C", 0.3319, 0.4989, 0.0121], ["C", 0.5012, 0.8321, 0.0119], ["C", 0.5021, 0.3346, 0.0136], ["C", 0.6693, 0.6658, 0.0142], ["C", 0.8316, 0.9995, 0.0139], ["C", 0.6668, 0.1666, 0.0132], ["C", 0.834, 0.498, 0.0137], ["C", 0.9995, 0.8329, 0.0157], ["C", 0.9997, 0.3315, 0.013], ["Si", 0.1671, 0.6674, 0.0541], ["Si", 0.3351, 0.0006, 0.0551], ["Si", 0.1679, 0.1673, 0.0559], ["Si", 0.3327, 0.5003, 0.054], ["Si", 0.4996, 0.8325, 0.054], ["Si", 0.501, 0.3335, 0.0548], ["Si", 0.6665, 0.6659, 0.055], ["Si", 0.8319, 0.9998, 0.0559], ["Si", 0.6667, 0.1672, 0.0545], ["Si", 0.8327, 0.4987, 0.0548], ["Si", 0.9995, 0.8322, 0.0567], ["Si", 0.9998, 0.3335, 0.0544], ["C", 0.1667, 0.5, 0.0688], ["C", 0.3333, 0.8333, 0.0688], ["C", 0.1667, 1.0, 0.0688], ["C", 0.3333, 0.3333, 0.0688], ["C", 0.5, 0.6667, 0.0688], ["C", 0.5, 0.1667, 0.0688], ["C", 0.6667, 0.5, 0.0688], ["C", 0.8333, 0.8333, 0.0688], ["C", 0.6667, 1.0, 0.0688], ["C", 0.8333, 0.3333, 0.0688], ["C", 0.0, 0.6667, 0.0688], ["C", 0.0, 0.1667, 0.0688], ["Si", 0.1667, 0.5, 0.1103], ["Si", 0.3333, 0.8333, 0.1103], ["Si", 0.1667, 1.0, 0.1103], ["Si", 0.3333, 0.3333, 0.1103], ["Si", 0.5, 0.6667, 0.1103], ["Si", 0.5, 0.1667, 0.1103], ["Si", 0.6667, 0.5, 0.1103], ["Si", 0.8333, 0.8333, 0.1103], ["Si", 0.6667, 1.0, 0.1103], ["Si", 0.8333, 0.3333, 0.1103], ["Si", 0.0, 0.6667, 0.1103], ["Si", 0.0, 0.1667, 0.1103], ["C", 0.1667, 0.6667, 0.1241], ["C", 0.3333, 0.0, 0.1241], ["C", 0.1667, 0.1667, 0.1241], ["C", 0.3333, 0.5, 0.1241], ["C", 0.5, 0.8333, 0.1241], ["C", 0.5, 0.3333, 0.1241], ["C", 0.6667, 0.6667, 0.1241], ["C", 0.8333, 0.0, 0.1241], ["C", 0.6667, 0.1667, 0.1241], ["C", 0.8333, 0.5, 0.1241], ["C", 0.0, 0.8333, 0.1241], ["C", 0.0, 0.3333, 0.1241], ["Si", 0.1667, 0.6667, 0.1654], ["Si", 0.3333, 0.0, 0.1654], ["Si", 0.1667, 0.1667, 0.1654], ["Si", 0.3333, 0.5, 0.1654], ["Si", 0.5, 0.8333, 0.1654], ["Si", 0.5, 0.3333, 0.1654], ["Si", 0.6667, 0.6667, 0.1654], ["Si", 0.8333, 0.0, 0.1654], ["Si", 0.6667, 0.1667, 0.1654], ["Si", 0.8333, 0.5, 0.1654], ["Si", 0.0, 0.8333, 0.1654], ["Si", 0.0, 0.3333, 0.1654], ["C", 1.0, 0.5, 0.1791], ["C", 0.1667, 0.8333, 0.1791], ["C", 0.0, 0.0, 0.1791], ["C", 0.1667, 0.3333, 0.1791], ["C", 0.3333, 0.6667, 0.1791], ["C", 0.3333, 0.1667, 0.1791], ["C", 0.5, 0.5, 0.1791], ["C", 0.6667, 0.8333, 0.1791], ["C", 0.5, 1.0, 0.1791], ["C", 0.6667, 0.3333, 0.1791], ["C", 0.8333, 0.6667, 0.1791], ["C", 0.8333, 0.1667, 0.1791], ["Si", 1.0, 0.5, 0.2206], ["Si", 0.1667, 0.8333, 0.2206], ["Si", 0.0, 0.0, 0.2206], ["Si", 0.1667, 0.3333, 0.2206], ["Si", 0.3333, 0.6667, 0.2206], ["Si", 0.3333, 0.1667, 0.2206], ["Si", 0.5, 0.5, 0.2206], ["Si", 0.6667, 0.8333, 0.2206], ["Si", 0.5, 1.0, 0.2206], ["Si", 0.6667, 0.3333, 0.2206], ["Si", 0.8333, 0.6667, 0.2206], ["Si", 0.8333, 0.1667, 0.2206], ["C", 0.1667, 0.6667, 0.2344], ["C", 0.3333, 0.0, 0.2344], ["C", 0.1667, 0.1667, 0.2344], ["C", 0.3333, 0.5, 0.2344], ["C", 0.5, 0.8333, 0.2344], ["C", 0.5, 0.3333, 0.2344], ["C", 0.6667, 0.6667, 0.2344], ["C", 0.8333, 0.0, 0.2344], ["C", 0.6667, 0.1667, 0.2344], ["C", 0.8333, 0.5, 0.2344], ["C", 0.0, 0.8333, 0.2344], ["C", 0.0, 0.3333, 0.2344], ["H", 0.1667, 0.6667, 0.2578], ["H", 0.3333, 0.0, 0.2578], ["H", 0.1667, 0.1667, 0.2578], ["H", 0.3333, 0.5, 0.2578], ["H", 0.5, 0.8333, 0.2578], ["H", 0.5, 0.3333, 0.2578], ["H", 0.6667, 0.6667, 0.2578], ["H", 0.8333, 0.0, 0.2578], ["H", 0.6667, 0.1667, 0.2578], ["H", 0.8333, 0.5, 0.2578], ["H", 0.0, 0.8333, 0.2578], ["H", 0.0, 0.3333, 0.2578], ["O", 0.7136, 0.8136, 0.755], ["O", 0.2339, 0.2581, 0.8944], ["Sn", 0.8519, 0.4575, 0.72], ["O", 0.4906, 0.1667, 0.859], ["Sn", 0.9238, 0.3993, 0.8327], ["O", 0.2536, 0.8173, 0.7593], ["O", 0.6666, 0.3339, 0.9626], ["O", 0.2099, 0.754, 0.8826], ["O", 0.6314, 0.9924, 0.6899], ["O", 0.8978, 0.0919, 0.9076], ["Sn", 0.029, 0.1812, 0.713], ["Sn", 0.5087, 0.6708, 0.7715], ["O", 0.0379, 0.5188, 0.7402], ["O", 0.513, 0.9255, 0.8695], ["Sn", 0.2085, 0.042, 0.8143], ["O", 0.334, 0.2651, 0.8299], ["O", 0.9913, 0.8408, 0.9094], ["Sn", 0.7582, 0.2183, 0.7718], ["O", 0.5019, 0.4951, 0.6359], ["Sn", 0.4273, 0.959, 0.7841], ["O", 0.8229, 0.1504, 0.9634], ["O", 0.8028, 0.0758, 0.8329], ["La", 0.5783, 0.3984, 0.8066], ["O", 0.2246, 0.6715, 0.6905], ["O", 0.1906, 0.164, 0.6877], ["O", 0.3168, 0.1611, 0.637], ["La", 0.1128, 0.6991, 0.9332], ["O", 0.5804, 0.4834, 0.8582], ["O", 0.6234, 0.1655, 0.8072], ["La", 0.6521, 0.9396, 0.9259], ["O", 0.8745, 0.6593, 0.7424], ["La", 0.3951, 0.2653, 0.733], ["Sn", 0.6503, 0.1091, 0.8502], ["O", 0.2871, 0.5744, 0.7689], ["La", 0.1917, 0.3506, 0.7939], ["O", 0.1636, 0.9908, 0.8584], ["O", 0.1589, 0.8771, 0.9662], ["O", 0.4762, 0.7546, 0.7294], ["Sn", 0.2096, 0.5762, 0.8648], ["O", 0.1716, 0.844, 0.6365], ["Sn", 0.3364, 0.9583, 0.8705], ["O", 0.0016, 0.4947, 0.6372], ["Sn", 0.4998, 0.1714, 0.9374], ["O", 0.0626, 0.1108, 0.8087], ["O", 0.5153, 0.5095, 0.9642], ["Sn", 0.1456, 0.4923, 0.664], ["O", 0.3787, 0.6012, 0.8439], ["O", 0.1716, 0.2411, 0.7451], ["O", 0.8594, 0.5777, 0.6871], ["La", 0.5011, 0.7474, 0.6707], ["O", 0.3423, 0.1734, 0.964], ["O", 0.0843, 0.607, 0.8356], ["O", 0.8195, 0.5044, 0.8192], ["Sn", 0.4154, 0.2965, 0.8737], ["La", 0.7139, 0.5862, 0.9281], ["La", 0.009, 0.1245, 0.8648], ["O", 0.3247, 0.0293, 0.9116], ["O", 0.6864, 0.827, 0.9638], ["La", 0.3327, 0.476, 0.9317], ["O", 0.3231, 0.6621, 0.9611], ["O", 0.8342, 0.1735, 0.6367], ["O", 0.6672, 0.3337, 0.6379], ["Sn", 0.3325, 0.3347, 0.661], ["O", 0.1726, 0.3382, 0.6358], ["O", 0.9972, 0.4912, 0.9635], ["Sn", 0.8683, 0.7683, 0.7078], ["O", 0.5794, 0.0548, 0.7512], ["Sn", 0.6803, 0.9525, 0.7293], ["O", 0.8623, 0.6759, 0.9659], ["Sn", 0.6832, 0.1635, 0.6625], ["O", 0.9962, 0.0003, 0.6361], ["O", 0.6738, 0.6714, 0.689], ["O", 0.356, 0.1152, 0.7787], ["O", 0.8745, 0.9689, 0.7092], ["La", 0.9569, 0.7247, 0.8642], ["O", 0.0192, 0.8459, 0.8061], ["O", 0.7941, 0.816, 0.8535], ["O", 0.6606, 0.8273, 0.6352], ["La", 0.1156, 0.0479, 0.9331], ["O", 0.3188, 0.9292, 0.8226], ["La", 0.012, 0.6555, 0.7824], ["O", 0.5019, 0.3592, 0.6859], ["O", 0.4628, 0.4541, 0.7662], ["O", 0.0019, 0.3262, 0.6916], ["O", 0.5105, 0.3439, 0.9137], ["O", 0.1499, 0.4953, 0.9046], ["Sn", 0.6797, 0.5127, 0.6623], ["O", 0.948, 0.3466, 0.7922], ["O", 0.6445, 0.15, 0.9133], ["O", 0.7109, 0.2782, 0.6986], ["Sn", 0.2524, 0.6651, 0.7326], ["O", 0.8935, 0.5501, 0.9046], ["O", 0.5135, 0.0152, 0.6381], ["Sn", 0.1364, 0.9788, 0.6596], ["O", 0.8577, 0.139, 0.7466], ["O", 0.6095, 0.6499, 0.8091], ["La", 0.8868, 0.3202, 0.9239], ["O", 0.8087, 0.2934, 0.8667], ["O", 0.0939, 0.3691, 0.8449], ["La", 0.8218, 0.9046, 0.8026], ["O", 0.4973, 0.0049, 0.9628], ["O", 0.5588, 0.6793, 0.9005], ["O", 0.8213, 0.6605, 0.6353], ["O", 0.7246, 0.3733, 0.7568], ["O", 0.1576, 0.3066, 0.9628], ["O", 0.5323, 0.8514, 0.7931], ["Sn", 0.5811, 0.6733, 0.8563], ["O", 0.0742, 0.8745, 0.6966], ["O", 0.3141, 0.6452, 0.6356], ["O", 0.3119, 0.4794, 0.6847]]}, "definitions": "The barrier for holes is the channel's valence edge less the insulator's, and that for electrons is the insulator's conduction edge less the channel's. By our own rule, the glass's valence edge passes over one filled level for every 20 anions, which in oxides usually puts it 0.2 to 0.7 eV under the highest, and with nitrogen can put it further. Its conduction edge passes over up to as many empty levels that are spread over fewer than ten atoms.", "run_times": ["r²SCAN and HSE06 on the channel's crystal (8 atoms): 8 s on 16 vCPUs (Intel Xeon).", "melt, quench and vibrations of the glass with PET-MAD, 6 runs (98 atoms): 1,470 to 5,160 s each on 4 vCPUs (AMD EPYC).", "r²SCAN relaxation of the glass in the DFT code, 6 runs (98 atoms): 181 to 805 s each on 16 vCPUs (AMD EPYC, Intel Xeon).", "levels of the glass in the DFT code, once with HSE06 and twice with dielectric-dependent PBE0, 6 runs (98 atoms): 335 to 535 s each on 16 vCPUs (AMD EPYC, Intel Xeon).", "melt and quench of the insulator on the channel with PET-MAD, 10 runs (278 atoms): 742 to 1,832 s each on 16 vCPUs (AMD EPYC, Intel Xeon).", "r²SCAN relaxation of the stack in the DFT code, 10 runs (374 atoms): 256 to 537 s each on 16 vCPUs (Intel Xeon)."]}